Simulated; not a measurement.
{"material": "amorphous Sc₀.₆Y₀.₄O₁.₅ on 4H-SiC", "family": "amorphous insulators on GaN and silicon carbide", "design": {"channel": "4H-SiC", "host": "Sc", "guest": "Y", "share": 0.4, "nitrogen": 0}, "what": "one periodic stack of amorphous Sc₀.₆Y₀.₄O₁.₅ and 4H-SiC(0001), with two interfaces", "formula": "Sc24Y16C120H24O72Si120", "method": "Quenched from the melt with the learned potential PET-MAD, and partly relaxed in r²SCAN with the channel's inner planes held. The barriers use this stack's line-up, HSE06 edges for the channel, and dielectric-dependent PBE0 edges for the vibrating glass. The channel is two mirrored halves, whose backs are capped with hydrogen and face each other across a gap.", "check_against_measurements": {"summary": "Barriers for holes were compared with 18 photoemission values from three groups, mostly of simple oxides on GaN. A change of insulator within one group's values was 0.63 eV off, against 1.03 eV for predicting no change, but among the metal oxides alone it was hardly better than predicting no change. Barriers for electrons failed the same check (1.6 eV off, no better than no change), and oxynitrides, the interface's own dipole and the other properties are unchecked.", "properties": {"barrier for holes": {"bar": "missed, with an error in a change of 0.63 eV, where 0.5 was allowed and predicting no change gives 1.03", "least_change_taken_as_resolved": "0.65 eV"}}, "failed": {"barrier for electrons": "an error in a change of 1.63 eV, against a bar of 0.50 and 1.60 for predicting no change"}}, "known_limit": "Against 12 measured cases on GaN and SiC, ten of this method's conduction edges were within about 0.8 eV, as often high as low. MgO's was about 3 eV too low, and that of an oxide of Al and Ti 1.5 eV too high. So a change in the barrier for electrons between insulators was no better than predicting none.", "caveats": ["By our own rule, a cell is partly crystallised if its cations' strongest Bragg peak is over half a perfect crystal's. Glassy ones have 0.15 to 0.4 of it, and some lie between.", "The hybrid's gaps of these glasses can miss those of real films by about 2 eV either way. Silica's is 9.9 eV against a measured 8.9 (Afanas'ev and Stesmans, 2000), and MgO's barriers on GaN are 2.3 eV for holes and 0.1 for electrons, against a measured 1.2 and 2.8 (Supardan and colleagues, 2019)."], "quench_ps": 13.8, "partly_crystallised": false, "strongest_bragg_peak_of_the_cations": 0.38, "barriers_ev": {"electrons": 0.533, "holes": 2.139}, "r2scan_gap_at_one_k_point_ev": 1.876, "largest_force_left_ev_angstrom": 0.085, "structure_from_learned_potential": {"lattice_angstrom": [[9.228, 5.328, 0.0], [-9.228, 5.328, 0.0], [0.0, 0.0, 44.824]], "sites_fractional": [["Si", 0.9988, 0.4977, 0.6115], ["Si", 0.1714, 0.8393, 0.6128], ["Si", 0.0099, 0.006, 0.6114], ["Si", 0.1644, 0.3321, 0.6113], ["Si", 0.3329, 0.6641, 0.6117], ["Si", 0.3389, 0.1756, 0.6107], ["Si", 0.5085, 0.5047, 0.6134], ["Si", 0.6686, 0.835, 0.6115], ["Si", 0.5003, 0.0018, 0.6106], ["Si", 0.6696, 0.3387, 0.6125], ["Si", 0.8396, 0.6758, 0.6119], ["Si", 0.8297, 0.1665, 0.6117], ["C", 0.1674, 0.6682, 0.5987], ["C", 0.3353, 0.004, 0.5976], ["C", 0.1706, 0.1712, 0.5965], ["C", 0.3364, 0.4996, 0.5987], ["C", 0.5001, 0.8333, 0.5978], ["C", 0.5061, 0.3398, 0.5975], ["C", 0.6702, 0.6703, 0.5977], ["C", 0.8367, 0.002, 0.5984], ["C", 0.6661, 0.1697, 0.5975], ["C", 0.8355, 0.5045, 0.5982], ["C", 0.0059, 0.8377, 0.5974], ["C", 0.9982, 0.3322, 0.5971], ["Si", 0.1666, 0.667, 0.5558], ["Si", 0.3333, 0.0005, 0.5553], ["Si", 0.1671, 0.1674, 0.5549], ["Si", 0.3342, 0.4997, 0.5558], ["Si", 0.4999, 0.833, 0.5553], ["Si", 0.5013, 0.3348, 0.5554], ["Si", 0.667, 0.667, 0.5555], ["Si", 0.834, 0.0003, 0.5557], ["Si", 0.6665, 0.1676, 0.5553], ["Si", 0.8334, 0.5007, 0.5557], ["Si", 0.0011, 0.8339, 0.5554], ["Si", 0.9995, 0.3329, 0.5552], ["C", 0.1667, 0.5, 0.5413], ["C", 0.3333, 0.8333, 0.5413], ["C", 0.1667, 1.0, 0.5413], ["C", 0.3333, 0.3333, 0.5413], ["C", 0.5, 0.6667, 0.5413], ["C", 0.5, 0.1667, 0.5413], ["C", 0.6667, 0.5, 0.5413], ["C", 0.8333, 0.8333, 0.5413], ["C", 0.6667, 1.0, 0.5413], ["C", 0.8333, 0.3333, 0.5413], ["C", 0.0, 0.6667, 0.5413], ["C", 0.0, 0.1667, 0.5413], ["Si", 0.1667, 0.5, 0.499], ["Si", 0.3333, 0.8333, 0.499], ["Si", 0.1667, 1.0, 0.499], ["Si", 0.3333, 0.3333, 0.499], ["Si", 0.5, 0.6667, 0.499], ["Si", 0.5, 0.1667, 0.499], ["Si", 0.6667, 0.5, 0.499], ["Si", 0.8333, 0.8333, 0.499], ["Si", 0.6667, 1.0, 0.499], ["Si", 0.8333, 0.3333, 0.499], ["Si", 0.0, 0.6667, 0.499], ["Si", 0.0, 0.1667, 0.499], ["C", 0.1667, 0.6667, 0.485], ["C", 0.3333, 0.0, 0.485], ["C", 0.1667, 0.1667, 0.485], ["C", 0.3333, 0.5, 0.485], ["C", 0.5, 0.8333, 0.485], ["C", 0.5, 0.3333, 0.485], ["C", 0.6667, 0.6667, 0.485], ["C", 0.8333, 0.0, 0.485], ["C", 0.6667, 0.1667, 0.485], ["C", 0.8333, 0.5, 0.485], ["C", 0.0, 0.8333, 0.485], ["C", 0.0, 0.3333, 0.485], ["Si", 0.1667, 0.6667, 0.4428], ["Si", 0.3333, 0.0, 0.4428], ["Si", 0.1667, 0.1667, 0.4428], ["Si", 0.3333, 0.5, 0.4428], ["Si", 0.5, 0.8333, 0.4428], ["Si", 0.5, 0.3333, 0.4428], ["Si", 0.6667, 0.6667, 0.4428], ["Si", 0.8333, 0.0, 0.4428], ["Si", 0.6667, 0.1667, 0.4428], ["Si", 0.8333, 0.5, 0.4428], ["Si", 0.0, 0.8333, 0.4428], ["Si", 0.0, 0.3333, 0.4428], ["C", 1.0, 0.5, 0.4289], ["C", 0.1667, 0.8333, 0.4289], ["C", 0.0, 0.0, 0.4289], ["C", 0.1667, 0.3333, 0.4289], ["C", 0.3333, 0.6667, 0.4289], ["C", 0.3333, 0.1667, 0.4289], ["C", 0.5, 0.5, 0.4289], ["C", 0.6667, 0.8333, 0.4289], ["C", 0.5, 1.0, 0.4289], ["C", 0.6667, 0.3333, 0.4289], ["C", 0.8333, 0.6667, 0.4289], ["C", 0.8333, 0.1667, 0.4289], ["Si", 1.0, 0.5, 0.3867], ["Si", 0.1667, 0.8333, 0.3867], ["Si", 0.0, 0.0, 0.3867], ["Si", 0.1667, 0.3333, 0.3867], ["Si", 0.3333, 0.6667, 0.3867], ["Si", 0.3333, 0.1667, 0.3867], ["Si", 0.5, 0.5, 0.3867], ["Si", 0.6667, 0.8333, 0.3867], ["Si", 0.5, 1.0, 0.3867], ["Si", 0.6667, 0.3333, 0.3867], ["Si", 0.8333, 0.6667, 0.3867], ["Si", 0.8333, 0.1667, 0.3867], ["C", 0.1667, 0.6667, 0.3726], ["C", 0.3333, 0.0, 0.3726], ["C", 0.1667, 0.1667, 0.3726], ["C", 0.3333, 0.5, 0.3726], ["C", 0.5, 0.8333, 0.3726], ["C", 0.5, 0.3333, 0.3726], ["C", 0.6667, 0.6667, 0.3726], ["C", 0.8333, 0.0, 0.3726], ["C", 0.6667, 0.1667, 0.3726], ["C", 0.8333, 0.5, 0.3726], ["C", 0.0, 0.8333, 0.3726], ["C", 0.0, 0.3333, 0.3726], ["H", 0.1667, 0.6667, 0.3487], ["H", 0.3333, 0.0, 0.3487], ["H", 0.1667, 0.1667, 0.3487], ["H", 0.3333, 0.5, 0.3487], ["H", 0.5, 0.8333, 0.3487], ["H", 0.5, 0.3333, 0.3487], ["H", 0.6667, 0.6667, 0.3487], ["H", 0.8333, 0.0, 0.3487], ["H", 0.6667, 0.1667, 0.3487], ["H", 0.8333, 0.5, 0.3487], ["H", 0.0, 0.8333, 0.3487], ["H", 0.0, 0.3333, 0.3487], ["Si", 0.9906, 0.4953, 0.9981], ["Si", 0.1664, 0.8375, 0.9984], ["Si", 0.9952, 0.0002, 0.9983], ["Si", 0.1606, 0.3318, 1.0], ["Si", 0.3303, 0.6665, 0.0076], ["Si", 0.3304, 0.1704, 0.9971], ["Si", 0.4989, 0.4987, 0.002], ["Si", 0.6644, 0.833, 0.0003], ["Si", 0.4976, 0.0049, 0.996], ["Si", 0.6625, 0.3346, 0.0002], ["Si", 0.833, 0.6691, 0.0026], ["Si", 0.8308, 0.1681, 0.9995], ["C", 0.1616, 0.6652, 0.0124], ["C", 0.3329, 0.0032, 0.0122], ["C", 0.1627, 0.1666, 0.0131], ["C", 0.3298, 0.4987, 0.0145], ["C", 0.4974, 0.8361, 0.0129], ["C", 0.4957, 0.3321, 0.0147], ["C", 0.6638, 0.6677, 0.0152], ["C", 0.8298, 0.0004, 0.0137], ["C", 0.6636, 0.166, 0.0131], ["C", 0.8316, 0.5004, 0.0146], ["C", 0.0012, 0.8372, 0.0143], ["C", 0.9966, 0.3341, 0.0139], ["Si", 0.1648, 0.6663, 0.0563], ["Si", 0.3337, 0.0017, 0.0549], ["Si", 0.1657, 0.1659, 0.0554], ["Si", 0.3325, 0.4989, 0.0572], ["Si", 0.5003, 0.8351, 0.0564], ["Si", 0.4992, 0.3324, 0.0562], ["Si", 0.6667, 0.667, 0.0567], ["Si", 0.8334, 0.0003, 0.0558], ["Si", 0.6657, 0.1663, 0.0554], ["Si", 0.833, 0.4994, 0.0563], ["Si", 0.001, 0.8352, 0.056], ["Si", 0.9987, 0.3329, 0.0559], ["C", 0.1667, 0.5, 0.0701], ["C", 0.3333, 0.8333, 0.0701], ["C", 0.1667, 1.0, 0.0701], ["C", 0.3333, 0.3333, 0.0701], ["C", 0.5, 0.6667, 0.0701], ["C", 0.5, 0.1667, 0.0701], ["C", 0.6667, 0.5, 0.0701], ["C", 0.8333, 0.8333, 0.0701], ["C", 0.6667, 1.0, 0.0701], ["C", 0.8333, 0.3333, 0.0701], ["C", 0.0, 0.6667, 0.0701], ["C", 0.0, 0.1667, 0.0701], ["Si", 0.1667, 0.5, 0.1123], ["Si", 0.3333, 0.8333, 0.1123], ["Si", 0.1667, 1.0, 0.1123], ["Si", 0.3333, 0.3333, 0.1123], ["Si", 0.5, 0.6667, 0.1123], ["Si", 0.5, 0.1667, 0.1123], ["Si", 0.6667, 0.5, 0.1123], ["Si", 0.8333, 0.8333, 0.1123], ["Si", 0.6667, 1.0, 0.1123], ["Si", 0.8333, 0.3333, 0.1123], ["Si", 0.0, 0.6667, 0.1123], ["Si", 0.0, 0.1667, 0.1123], ["C", 0.1667, 0.6667, 0.1264], ["C", 0.3333, 0.0, 0.1264], ["C", 0.1667, 0.1667, 0.1264], ["C", 0.3333, 0.5, 0.1264], ["C", 0.5, 0.8333, 0.1264], ["C", 0.5, 0.3333, 0.1264], ["C", 0.6667, 0.6667, 0.1264], ["C", 0.8333, 0.0, 0.1264], ["C", 0.6667, 0.1667, 0.1264], ["C", 0.8333, 0.5, 0.1264], ["C", 0.0, 0.8333, 0.1264], ["C", 0.0, 0.3333, 0.1264], ["Si", 0.1667, 0.6667, 0.1685], ["Si", 0.3333, 0.0, 0.1685], ["Si", 0.1667, 0.1667, 0.1685], ["Si", 0.3333, 0.5, 0.1685], ["Si", 0.5, 0.8333, 0.1685], ["Si", 0.5, 0.3333, 0.1685], ["Si", 0.6667, 0.6667, 0.1685], ["Si", 0.8333, 0.0, 0.1685], ["Si", 0.6667, 0.1667, 0.1685], ["Si", 0.8333, 0.5, 0.1685], ["Si", 0.0, 0.8333, 0.1685], ["Si", 0.0, 0.3333, 0.1685], ["C", 1.0, 0.5, 0.1824], ["C", 0.1667, 0.8333, 0.1824], ["C", 0.0, 0.0, 0.1824], ["C", 0.1667, 0.3333, 0.1824], ["C", 0.3333, 0.6667, 0.1824], ["C", 0.3333, 0.1667, 0.1824], ["C", 0.5, 0.5, 0.1824], ["C", 0.6667, 0.8333, 0.1824], ["C", 0.5, 1.0, 0.1824], ["C", 0.6667, 0.3333, 0.1824], ["C", 0.8333, 0.6667, 0.1824], ["C", 0.8333, 0.1667, 0.1824], ["Si", 1.0, 0.5, 0.2247], ["Si", 0.1667, 0.8333, 0.2247], ["Si", 0.0, 0.0, 0.2247], ["Si", 0.1667, 0.3333, 0.2247], ["Si", 0.3333, 0.6667, 0.2247], ["Si", 0.3333, 0.1667, 0.2247], ["Si", 0.5, 0.5, 0.2247], ["Si", 0.6667, 0.8333, 0.2247], ["Si", 0.5, 1.0, 0.2247], ["Si", 0.6667, 0.3333, 0.2247], ["Si", 0.8333, 0.6667, 0.2247], ["Si", 0.8333, 0.1667, 0.2247], ["C", 0.1667, 0.6667, 0.2388], ["C", 0.3333, 0.0, 0.2388], ["C", 0.1667, 0.1667, 0.2388], ["C", 0.3333, 0.5, 0.2388], ["C", 0.5, 0.8333, 0.2388], ["C", 0.5, 0.3333, 0.2388], ["C", 0.6667, 0.6667, 0.2388], ["C", 0.8333, 0.0, 0.2388], ["C", 0.6667, 0.1667, 0.2388], ["C", 0.8333, 0.5, 0.2388], ["C", 0.0, 0.8333, 0.2388], ["C", 0.0, 0.3333, 0.2388], ["H", 0.1667, 0.6667, 0.2626], ["H", 0.3333, 0.0, 0.2626], ["H", 0.1667, 0.1667, 0.2626], ["H", 0.3333, 0.5, 0.2626], ["H", 0.5, 0.8333, 0.2626], ["H", 0.5, 0.3333, 0.2626], ["H", 0.6667, 0.6667, 0.2626], ["H", 0.8333, 0.0, 0.2626], ["H", 0.6667, 0.1667, 0.2626], ["H", 0.8333, 0.5, 0.2626], ["H", 0.0, 0.8333, 0.2626], ["H", 0.0, 0.3333, 0.2626], ["Sc", 0.0895, 0.6854, 0.7942], ["O", 0.8438, 0.6925, 0.6484], ["O", 0.8015, 0.259, 0.7641], ["O", 0.1822, 0.8499, 0.6499], ["O", 0.9992, 0.0555, 0.8549], ["Sc", 0.6291, 0.1694, 0.6766], ["Sc", 0.4891, 0.0282, 0.915], ["O", 0.1604, 0.8305, 0.9627], ["O", 0.3044, 0.1386, 0.8215], ["O", 0.3129, 0.536, 0.7933], ["O", 0.4985, 0.5717, 0.9099], ["O", 0.6335, 0.967, 0.9012], ["Y", 0.1632, 0.9923, 0.8587], ["O", 0.0198, 0.8005, 0.8854], ["O", 0.7978, 0.5695, 0.7608], ["Y", 0.3329, 0.3544, 0.9312], ["Y", 0.6938, 0.5033, 0.8052], ["O", 0.5077, 0.3896, 0.7692], ["O", 0.7717, 0.5871, 0.9152], ["O", 0.2752, 0.7996, 0.7681], ["O", 0.0322, 0.3686, 0.8488], ["O", 0.8959, 0.9758, 0.7495], ["Y", 0.1589, 0.5831, 0.8824], ["Y", 0.7756, 0.0107, 0.8583], ["O", 0.3626, 0.6605, 0.8547], ["Sc", 0.9799, 0.3063, 0.6752], ["O", 0.8048, 0.2796, 0.7041], ["O", 0.6367, 0.9579, 0.7625], ["O", 0.6593, 0.8287, 0.9638], ["O", 0.3318, 0.6594, 0.6489], ["O", 0.2795, 0.233, 0.7048], ["Sc", 0.7987, 0.9999, 0.9343], ["Y", 0.3092, 0.3184, 0.793], ["Sc", 0.2335, 0.0444, 0.6763], ["O", 0.4311, 0.0853, 0.7025], ["Sc", 0.4823, 0.6383, 0.8213], ["O", 0.066, 0.9469, 0.7056], ["Y", 0.2505, 0.5611, 0.7452], ["O", 0.1841, 0.4264, 0.907], ["O", 0.8129, 0.1645, 0.6482], ["Sc", 0.0074, 0.3401, 0.9351], ["O", 0.211, 0.8353, 0.8289], ["Sc", 0.8503, 0.439, 0.7367], ["O", 0.1637, 0.3441, 0.9635], ["O", 0.6665, 0.7723, 0.8573], ["Sc", 0.5094, 0.7393, 0.8902], ["O", 0.9343, 0.4434, 0.8999], ["O", 0.1201, 0.3007, 0.7624], ["Sc", 0.4956, 0.8318, 0.6714], ["Sc", 0.7295, 0.5377, 0.6781], ["Sc", 0.2629, 0.9916, 0.7877], ["O", 0.5008, 0.0044, 0.9599], ["Sc", 0.6064, 0.5636, 0.7402], ["O", 0.7466, 0.709, 0.7081], ["Sc", 0.3828, 0.8738, 0.8527], ["O", 0.039, 0.5241, 0.7622], ["O", 0.8355, 0.1005, 0.8103], ["O", 0.6593, 0.3396, 0.9647], ["O", 0.3446, 0.1905, 0.6466], ["O", 0.4924, 0.502, 0.966], ["Sc", 0.1002, 0.1417, 0.7323], ["O", 0.477, 0.4501, 0.8291], ["Sc", 0.6573, 0.6539, 0.941], ["Y", 0.4459, 0.9292, 0.7357], ["Sc", 0.4351, 0.2308, 0.7341], ["O", 0.664, 0.835, 0.6486], ["Y", 0.9919, 0.3415, 0.7957], ["O", 0.9304, 0.5148, 0.8178], ["Y", 0.9465, 0.7812, 0.738], ["O", 0.0318, 0.0114, 0.6475], ["O", 0.8427, 0.1734, 0.9627], ["O", 0.6735, 0.3455, 0.6497], ["Y", 0.8583, 0.9123, 0.6791], ["O", 0.6113, 0.2541, 0.9013], ["O", 0.9767, 0.4811, 0.9617], ["O", 0.5027, 0.9972, 0.6477], ["O", 0.1508, 0.3268, 0.6478], ["O", 0.6332, 0.9859, 0.7012], ["O", 0.0444, 0.8373, 0.7831], ["O", 0.3278, 0.1873, 0.9614], ["Y", 0.3335, 0.4318, 0.6803], ["O", 0.657, 0.2763, 0.8303], ["Y", 0.9959, 0.8199, 0.9345], ["O", 0.7959, 0.8345, 0.9133], ["Sc", 0.8007, 0.703, 0.8779], ["O", 0.8297, 0.6752, 0.9668], ["O", 0.2734, 0.2298, 0.8856], ["Sc", 0.0954, 0.2507, 0.8753], ["O", 0.1421, 0.4609, 0.7005], ["O", 0.6588, 0.6988, 0.7911], ["O", 0.3467, 0.7951, 0.8989], ["O", 0.5252, 0.5105, 0.6503], ["O", 0.995, 0.4836, 0.6481], ["Sc", 0.7625, 0.4086, 0.9273], ["Sc", 0.773, 0.9162, 0.7846], ["O", 0.3841, 0.0395, 0.875], ["Y", 0.4877, 0.2815, 0.8618], ["O", 0.6165, 0.4052, 0.7137], ["Sc", 0.7941, 0.1097, 0.7311], ["O", 0.2408, 0.1287, 0.7606], ["O", 0.9318, 0.1637, 0.9054], ["O", 0.9504, 0.1349, 0.7014], ["O", 0.4289, 0.5468, 0.7233], ["O", 0.9367, 0.6037, 0.7052], ["O", 0.5634, 0.9418, 0.8312], ["Sc", 0.8388, 0.4031, 0.8555], ["O", 0.9784, 0.9917, 0.9617], ["Y", 0.6313, 0.1136, 0.7971], ["Y", 0.1333, 0.6554, 0.6787], ["O", 0.737, 0.5203, 0.8558], ["O", 0.4652, 0.1003, 0.7664], ["O", 0.3363, 0.7536, 0.7048]]}, "structure_after_r2scan": {"lattice_angstrom": [[9.228, 5.328, 0.0], [-9.228, 5.328, 0.0], [0.0, 0.0, 44.824]], "sites_fractional": [["Si", 0.9986, 0.4953, 0.6116], ["Si", 0.1705, 0.836, 0.6125], ["Si", 0.0094, 0.0034, 0.6112], ["Si", 0.1649, 0.3305, 0.611], ["Si", 0.3328, 0.6629, 0.6112], ["Si", 0.338, 0.1732, 0.6109], ["Si", 0.5068, 0.5025, 0.6128], ["Si", 0.6692, 0.8329, 0.6112], ["Si", 0.5004, 0.9994, 0.6106], ["Si", 0.6688, 0.3357, 0.6123], ["Si", 0.838, 0.6724, 0.6118], ["Si", 0.8298, 0.1644, 0.6116], ["C", 0.1667, 0.6659, 0.5984], ["C", 0.3351, 0.0021, 0.5978], ["C", 0.1704, 0.1691, 0.5965], ["C", 0.3355, 0.4982, 0.5982], ["C", 0.5007, 0.832, 0.5976], ["C", 0.505, 0.3369, 0.5975], ["C", 0.6698, 0.6683, 0.5974], ["C", 0.8369, 0.0005, 0.5983], ["C", 0.666, 0.1675, 0.5975], ["C", 0.8351, 0.5022, 0.5984], ["C", 0.0047, 0.8349, 0.5974], ["C", 0.9983, 0.3305, 0.5972], ["Si", 0.1662, 0.6665, 0.5557], ["Si", 0.3333, 0.0003, 0.5554], ["Si", 0.1672, 0.167, 0.555], ["Si", 0.3339, 0.4994, 0.5557], ["Si", 0.5, 0.8328, 0.5553], ["Si", 0.5011, 0.3342, 0.5554], ["Si", 0.667, 0.6666, 0.5554], ["Si", 0.8342, 0.0, 0.5556], ["Si", 0.6663, 0.1671, 0.5553], ["Si", 0.8333, 0.5003, 0.5557], ["Si", 0.0009, 0.8334, 0.5554], ["Si", 0.9994, 0.3325, 0.5552], ["C", 0.1667, 0.5, 0.5413], ["C", 0.3333, 0.8333, 0.5413], ["C", 0.1667, 1.0, 0.5413], ["C", 0.3333, 0.3333, 0.5413], ["C", 0.5, 0.6667, 0.5413], ["C", 0.5, 0.1667, 0.5413], ["C", 0.6667, 0.5, 0.5413], ["C", 0.8333, 0.8333, 0.5413], ["C", 0.6667, 1.0, 0.5413], ["C", 0.8333, 0.3333, 0.5413], ["C", 0.0, 0.6667, 0.5413], ["C", 0.0, 0.1667, 0.5413], ["Si", 0.1667, 0.5, 0.499], ["Si", 0.3333, 0.8333, 0.499], ["Si", 0.1667, 1.0, 0.499], ["Si", 0.3333, 0.3333, 0.499], ["Si", 0.5, 0.6667, 0.499], ["Si", 0.5, 0.1667, 0.499], ["Si", 0.6667, 0.5, 0.499], ["Si", 0.8333, 0.8333, 0.499], ["Si", 0.6667, 1.0, 0.499], ["Si", 0.8333, 0.3333, 0.499], ["Si", 0.0, 0.6667, 0.499], ["Si", 0.0, 0.1667, 0.499], ["C", 0.1667, 0.6667, 0.485], ["C", 0.3333, 0.0, 0.485], ["C", 0.1667, 0.1667, 0.485], ["C", 0.3333, 0.5, 0.485], ["C", 0.5, 0.8333, 0.485], ["C", 0.5, 0.3333, 0.485], ["C", 0.6667, 0.6667, 0.485], ["C", 0.8333, 0.0, 0.485], ["C", 0.6667, 0.1667, 0.485], ["C", 0.8333, 0.5, 0.485], ["C", 0.0, 0.8333, 0.485], ["C", 0.0, 0.3333, 0.485], ["Si", 0.1667, 0.6667, 0.4428], ["Si", 0.3333, 0.0, 0.4428], ["Si", 0.1667, 0.1667, 0.4428], ["Si", 0.3333, 0.5, 0.4428], ["Si", 0.5, 0.8333, 0.4428], ["Si", 0.5, 0.3333, 0.4428], ["Si", 0.6667, 0.6667, 0.4428], ["Si", 0.8333, 0.0, 0.4428], ["Si", 0.6667, 0.1667, 0.4428], ["Si", 0.8333, 0.5, 0.4428], ["Si", 0.0, 0.8333, 0.4428], ["Si", 0.0, 0.3333, 0.4428], ["C", 1.0, 0.5, 0.4289], ["C", 0.1667, 0.8333, 0.4289], ["C", 0.0, 0.0, 0.4289], ["C", 0.1667, 0.3333, 0.4289], ["C", 0.3333, 0.6667, 0.4289], ["C", 0.3333, 0.1667, 0.4289], ["C", 0.5, 0.5, 0.4289], ["C", 0.6667, 0.8333, 0.4289], ["C", 0.5, 1.0, 0.4289], ["C", 0.6667, 0.3333, 0.4289], ["C", 0.8333, 0.6667, 0.4289], ["C", 0.8333, 0.1667, 0.4289], ["Si", 1.0, 0.5, 0.3867], ["Si", 0.1667, 0.8333, 0.3867], ["Si", 0.0, 0.0, 0.3867], ["Si", 0.1667, 0.3333, 0.3867], ["Si", 0.3333, 0.6667, 0.3867], ["Si", 0.3333, 0.1667, 0.3867], ["Si", 0.5, 0.5, 0.3867], ["Si", 0.6667, 0.8333, 0.3867], ["Si", 0.5, 1.0, 0.3867], ["Si", 0.6667, 0.3333, 0.3867], ["Si", 0.8333, 0.6667, 0.3867], ["Si", 0.8333, 0.1667, 0.3867], ["C", 0.1667, 0.6667, 0.3726], ["C", 0.3333, 0.0, 0.3726], ["C", 0.1667, 0.1667, 0.3726], ["C", 0.3333, 0.5, 0.3726], ["C", 0.5, 0.8333, 0.3726], ["C", 0.5, 0.3333, 0.3726], ["C", 0.6667, 0.6667, 0.3726], ["C", 0.8333, 0.0, 0.3726], ["C", 0.6667, 0.1667, 0.3726], ["C", 0.8333, 0.5, 0.3726], ["C", 0.0, 0.8333, 0.3726], ["C", 0.0, 0.3333, 0.3726], ["H", 0.1667, 0.6667, 0.3487], ["H", 0.3333, 0.0, 0.3487], ["H", 0.1667, 0.1667, 0.3487], ["H", 0.3333, 0.5, 0.3487], ["H", 0.5, 0.8333, 0.3487], ["H", 0.5, 0.3333, 0.3487], ["H", 0.6667, 0.6667, 0.3487], ["H", 0.8333, 0.0, 0.3487], ["H", 0.6667, 0.1667, 0.3487], ["H", 0.8333, 0.5, 0.3487], ["H", 0.0, 0.8333, 0.3487], ["H", 0.0, 0.3333, 0.3487], ["Si", 0.9909, 0.4932, 0.9981], ["Si", 0.1673, 0.8353, 0.9986], ["Si", 0.9957, 0.9981, 0.9983], ["Si", 0.162, 0.3306, 0.0001], ["Si", 0.3306, 0.6654, 0.0074], ["Si", 0.3305, 0.1678, 0.9973], ["Si", 0.4988, 0.4974, 0.002], ["Si", 0.6642, 0.8303, 0.0001], ["Si", 0.4981, 0.0029, 0.9962], ["Si", 0.662, 0.3335, 0.9999], ["Si", 0.8336, 0.667, 0.0025], ["Si", 0.831, 0.1664, 0.9991], ["C", 0.1615, 0.6632, 0.0125], ["C", 0.3334, 0.0014, 0.0122], ["C", 0.163, 0.1648, 0.013], ["C", 0.3302, 0.4979, 0.0145], ["C", 0.4979, 0.8346, 0.0128], ["C", 0.4957, 0.3307, 0.0146], ["C", 0.6645, 0.6659, 0.015], ["C", 0.8299, 0.9988, 0.0133], ["C", 0.6644, 0.1656, 0.0127], ["C", 0.8315, 0.4986, 0.0144], ["C", 0.0014, 0.8355, 0.0141], ["C", 0.9972, 0.3323, 0.0137], ["Si", 0.1648, 0.6657, 0.0563], ["Si", 0.3338, 0.0013, 0.0549], ["Si", 0.1655, 0.1655, 0.0554], ["Si", 0.3325, 0.4989, 0.0571], ["Si", 0.5002, 0.8346, 0.0564], ["Si", 0.4993, 0.3322, 0.0561], ["Si", 0.6667, 0.6666, 0.0566], ["Si", 0.8333, 0.9999, 0.0556], ["Si", 0.6658, 0.1663, 0.0552], ["Si", 0.833, 0.4989, 0.0561], ["Si", 0.0011, 0.835, 0.0559], ["Si", 0.9987, 0.3325, 0.0558], ["C", 0.1667, 0.5, 0.0701], ["C", 0.3333, 0.8333, 0.0701], ["C", 0.1667, 1.0, 0.0701], ["C", 0.3333, 0.3333, 0.0701], ["C", 0.5, 0.6667, 0.0701], ["C", 0.5, 0.1667, 0.0701], ["C", 0.6667, 0.5, 0.0701], ["C", 0.8333, 0.8333, 0.0701], ["C", 0.6667, 1.0, 0.0701], ["C", 0.8333, 0.3333, 0.0701], ["C", 0.0, 0.6667, 0.0701], ["C", 0.0, 0.1667, 0.0701], ["Si", 0.1667, 0.5, 0.1123], ["Si", 0.3333, 0.8333, 0.1123], ["Si", 0.1667, 1.0, 0.1123], ["Si", 0.3333, 0.3333, 0.1123], ["Si", 0.5, 0.6667, 0.1123], ["Si", 0.5, 0.1667, 0.1123], ["Si", 0.6667, 0.5, 0.1123], ["Si", 0.8333, 0.8333, 0.1123], ["Si", 0.6667, 1.0, 0.1123], ["Si", 0.8333, 0.3333, 0.1123], ["Si", 0.0, 0.6667, 0.1123], ["Si", 0.0, 0.1667, 0.1123], ["C", 0.1667, 0.6667, 0.1264], ["C", 0.3333, 0.0, 0.1264], ["C", 0.1667, 0.1667, 0.1264], ["C", 0.3333, 0.5, 0.1264], ["C", 0.5, 0.8333, 0.1264], ["C", 0.5, 0.3333, 0.1264], ["C", 0.6667, 0.6667, 0.1264], ["C", 0.8333, 0.0, 0.1264], ["C", 0.6667, 0.1667, 0.1264], ["C", 0.8333, 0.5, 0.1264], ["C", 0.0, 0.8333, 0.1264], ["C", 0.0, 0.3333, 0.1264], ["Si", 0.1667, 0.6667, 0.1685], ["Si", 0.3333, 0.0, 0.1685], ["Si", 0.1667, 0.1667, 0.1685], ["Si", 0.3333, 0.5, 0.1685], ["Si", 0.5, 0.8333, 0.1685], ["Si", 0.5, 0.3333, 0.1685], ["Si", 0.6667, 0.6667, 0.1685], ["Si", 0.8333, 0.0, 0.1685], ["Si", 0.6667, 0.1667, 0.1685], ["Si", 0.8333, 0.5, 0.1685], ["Si", 0.0, 0.8333, 0.1685], ["Si", 0.0, 0.3333, 0.1685], ["C", 1.0, 0.5, 0.1824], ["C", 0.1667, 0.8333, 0.1824], ["C", 0.0, 0.0, 0.1824], ["C", 0.1667, 0.3333, 0.1824], ["C", 0.3333, 0.6667, 0.1824], ["C", 0.3333, 0.1667, 0.1824], ["C", 0.5, 0.5, 0.1824], ["C", 0.6667, 0.8333, 0.1824], ["C", 0.5, 1.0, 0.1824], ["C", 0.6667, 0.3333, 0.1824], ["C", 0.8333, 0.6667, 0.1824], ["C", 0.8333, 0.1667, 0.1824], ["Si", 1.0, 0.5, 0.2247], ["Si", 0.1667, 0.8333, 0.2247], ["Si", 0.0, 0.0, 0.2247], ["Si", 0.1667, 0.3333, 0.2247], ["Si", 0.3333, 0.6667, 0.2247], ["Si", 0.3333, 0.1667, 0.2247], ["Si", 0.5, 0.5, 0.2247], ["Si", 0.6667, 0.8333, 0.2247], ["Si", 0.5, 1.0, 0.2247], ["Si", 0.6667, 0.3333, 0.2247], ["Si", 0.8333, 0.6667, 0.2247], ["Si", 0.8333, 0.1667, 0.2247], ["C", 0.1667, 0.6667, 0.2388], ["C", 0.3333, 0.0, 0.2388], ["C", 0.1667, 0.1667, 0.2388], ["C", 0.3333, 0.5, 0.2388], ["C", 0.5, 0.8333, 0.2388], ["C", 0.5, 0.3333, 0.2388], ["C", 0.6667, 0.6667, 0.2388], ["C", 0.8333, 0.0, 0.2388], ["C", 0.6667, 0.1667, 0.2388], ["C", 0.8333, 0.5, 0.2388], ["C", 0.0, 0.8333, 0.2388], ["C", 0.0, 0.3333, 0.2388], ["H", 0.1667, 0.6667, 0.2626], ["H", 0.3333, 0.0, 0.2626], ["H", 0.1667, 0.1667, 0.2626], ["H", 0.3333, 0.5, 0.2626], ["H", 0.5, 0.8333, 0.2626], ["H", 0.5, 0.3333, 0.2626], ["H", 0.6667, 0.6667, 0.2626], ["H", 0.8333, 0.0, 0.2626], ["H", 0.6667, 0.1667, 0.2626], ["H", 0.8333, 0.5, 0.2626], ["H", 0.0, 0.8333, 0.2626], ["H", 0.0, 0.3333, 0.2626], ["Sc", 0.0983, 0.6749, 0.7953], ["O", 0.8414, 0.6867, 0.6484], ["O", 0.8091, 0.2475, 0.7643], ["O", 0.182, 0.843, 0.6497], ["O", 0.0063, 0.0475, 0.8551], ["Sc", 0.633, 0.1629, 0.6764], ["Sc", 0.4972, 0.0224, 0.9152], ["O", 0.1637, 0.8264, 0.9628], ["O", 0.3116, 0.1279, 0.8218], ["O", 0.32, 0.5242, 0.7933], ["O", 0.506, 0.5624, 0.9089], ["O", 0.6395, 0.9595, 0.9012], ["Y", 0.1709, 0.9854, 0.8595], ["O", 0.0254, 0.7928, 0.8856], ["O", 0.7992, 0.5518, 0.7599], ["Y", 0.3373, 0.3485, 0.9319], ["Y", 0.6999, 0.4913, 0.805], ["O", 0.5113, 0.3762, 0.769], ["O", 0.7758, 0.5792, 0.9152], ["O", 0.2794, 0.7893, 0.7683], ["O", 0.0364, 0.3557, 0.8492], ["O", 0.8985, 0.9607, 0.7496], ["Y", 0.1653, 0.5746, 0.8823], ["Y", 0.7832, 0.0023, 0.859], ["O", 0.3696, 0.6532, 0.8543], ["Sc", 0.9831, 0.2977, 0.6751], ["O", 0.8076, 0.2706, 0.7044], ["O", 0.6419, 0.9469, 0.7625], ["O", 0.6606, 0.8231, 0.9635], ["O", 0.3316, 0.6603, 0.6481], ["O", 0.2782, 0.2164, 0.7053], ["Sc", 0.8037, 0.9935, 0.935], ["Y", 0.3145, 0.3055, 0.7932], ["Sc", 0.2372, 0.0348, 0.6763], ["O", 0.4325, 0.0725, 0.7024], ["Sc", 0.4884, 0.6252, 0.8215], ["O", 0.0688, 0.9325, 0.7054], ["Y", 0.2554, 0.5476, 0.745], ["O", 0.1898, 0.4182, 0.9068], ["O", 0.8132, 0.1622, 0.6481], ["Sc", 0.0123, 0.3348, 0.9352], ["O", 0.2187, 0.827, 0.8294], ["Sc", 0.8648, 0.429, 0.7376], ["O", 0.1675, 0.3421, 0.9635], ["O", 0.6731, 0.7641, 0.8568], ["Sc", 0.5163, 0.7313, 0.8901], ["O", 0.942, 0.4377, 0.9], ["O", 0.1251, 0.2883, 0.7626], ["Sc", 0.4983, 0.8257, 0.6709], ["Sc", 0.7444, 0.5293, 0.6789], ["Sc", 0.2673, 0.9793, 0.788], ["O", 0.5039, 0.0008, 0.96], ["Sc", 0.6077, 0.5493, 0.7396], ["O", 0.7519, 0.6962, 0.7084], ["Sc", 0.3901, 0.8656, 0.8533], ["O", 0.047, 0.5134, 0.7631], ["O", 0.8412, 0.0885, 0.8102], ["O", 0.6568, 0.3395, 0.9643], ["O", 0.3422, 0.1871, 0.647], ["O", 0.4921, 0.5006, 0.9659], ["Sc", 0.1012, 0.1272, 0.7328], ["O", 0.484, 0.4381, 0.829], ["Sc", 0.661, 0.6476, 0.9411], ["Y", 0.4509, 0.9182, 0.736], ["Sc", 0.4365, 0.2179, 0.7339], ["O", 0.6672, 0.8328, 0.6483], ["Y", 0.9979, 0.3293, 0.7967], ["O", 0.937, 0.5023, 0.8182], ["Y", 0.9501, 0.7684, 0.7383], ["O", 0.0307, 0.0067, 0.6474], ["O", 0.8432, 0.1701, 0.9622], ["O", 0.6743, 0.339, 0.6496], ["Y", 0.8602, 0.8971, 0.6785], ["O", 0.6259, 0.2488, 0.9006], ["O", 0.9754, 0.4752, 0.9614], ["O", 0.5033, 0.9927, 0.6477], ["O", 0.1532, 0.3236, 0.6475], ["O", 0.6363, 0.9781, 0.7009], ["O", 0.0477, 0.8221, 0.7835], ["O", 0.3277, 0.1811, 0.9615], ["Y", 0.3371, 0.4132, 0.6799], ["O", 0.6631, 0.2667, 0.8303], ["Y", 0.0005, 0.8153, 0.9349], ["O", 0.7985, 0.8273, 0.913], ["Sc", 0.8065, 0.6945, 0.8782], ["O", 0.8326, 0.6716, 0.9665], ["O", 0.2797, 0.2201, 0.8859], ["Sc", 0.1021, 0.2419, 0.876], ["O", 0.1438, 0.4512, 0.7007], ["O", 0.6626, 0.6862, 0.7909], ["O", 0.3534, 0.786, 0.8989], ["O", 0.5199, 0.5069, 0.6493], ["O", 0.9951, 0.4797, 0.6482], ["Sc", 0.7719, 0.4046, 0.9284], ["Sc", 0.7769, 0.9039, 0.785], ["O", 0.3912, 0.0318, 0.8758], ["Y", 0.4947, 0.2725, 0.8624], ["O", 0.6082, 0.3928, 0.7116], ["Sc", 0.7972, 0.0975, 0.7308], ["O", 0.2434, 0.1142, 0.7608], ["O", 0.9385, 0.1559, 0.9058], ["O", 0.9539, 0.1239, 0.7013], ["O", 0.4302, 0.5316, 0.7228], ["O", 0.9401, 0.5913, 0.7051], ["O", 0.5715, 0.9373, 0.832], ["Sc", 0.8428, 0.3937, 0.8563], ["O", 0.9798, 0.9873, 0.9615], ["Y", 0.6378, 0.1041, 0.7973], ["Y", 0.1405, 0.6489, 0.6783], ["O", 0.7464, 0.5147, 0.8553], ["O", 0.47, 0.0888, 0.7666], ["O", 0.3419, 0.7436, 0.7051]]}, "definitions": "The barrier for holes is the channel's valence edge less the insulator's, and that for electrons is the insulator's conduction edge less the channel's. By our own rule, the glass's valence edge passes over one filled level for every 20 anions, which in oxides usually puts it 0.2 to 0.7 eV under the highest, and with nitrogen can put it further. Its conduction edge passes over up to as many empty levels that are spread over fewer than ten atoms.", "run_times": ["r²SCAN and HSE06 on the channel's crystal (8 atoms): 8 s on 16 vCPUs (Intel Xeon).", "melt, quench and vibrations of the glass with PET-MAD, 6 runs (100 atoms): 2,386 to 2,491 s each on 4 vCPUs (AMD EPYC).", "r²SCAN relaxation of the glass in the DFT code, 6 runs (100 atoms): 140 to 402 s each on 16 vCPUs (AMD EPYC, Intel Xeon).", "levels of the glass in the DFT code, once with HSE06 and twice with dielectric-dependent PBE0, 6 runs (100 atoms): 221 to 456 s each on 16 vCPUs (AMD EPYC, Intel Xeon).", "melt and quench of the insulator on the channel with PET-MAD, 10 runs (280 atoms): 610 to 1,450 s each on 16 vCPUs (AMD EPYC, Intel Xeon).", "r²SCAN relaxation of the stack in the DFT code, 10 runs (376 atoms): 204 to 791 s each on 16 vCPUs (AMD EPYC, Intel Xeon)."]}